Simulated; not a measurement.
{"formula": "Sr5Si2As", "space_group": "I4/mcm", "property": "orbital make-up of the electronic states", "method": {"name": "r²SCAN, with Löwdin's projections of the states", "program": "our DFT code", "known_error": "In our tests on 61 crystals, our DFT code and VASP agreed within 0.05 eV on a centre and 1 point on a share nine times in ten, but another choice of orbitals often changes a share by 10 to 60% of itself, and typically moves a centre by 0.1 eV, or by 0.3 for an early metal's d and 0.7 for a metal's p."}, "notes": ["Our DFT code projects the states on free atoms' orbitals, made orthogonal by Löwdin's method, and our own script averages over energy, so counts and shares are approximate.", "A shell's centre is the mean energy of the middle 80% of its filled states, over all its element's atoms, and its marks are the means around their 10% and 90% points. Its count includes its share of the bonds, so a formally empty shell has one too.", "Energies are from the valence-band top, and states are counted down to −17 eV. A shell may have gaps between its marks, so its centre is a mean and needn't be a level. Weight in a distant band can pull a mark far out, and the centre too.", "The shares of the highest filled and the lowest empty state are means over any states that are degenerate with them. Those within 0.3 eV can differ, since a flatter band nearby can outweigh that state.", "The rest of the states lies in shells that aren't named, such as most elements' outer s, or in no orbital, as between the atoms. At the lowest empty state it is so large that the named shells are a poor description. Most metals' empty p shells aren't projected on, so their neighbours' counts and shares take in part of that weight.", "The empty d shell of Sr is projected on for the shares, and not for the counts.", "The d shell of Sr is wide enough to take in part of the neighbours' states, so its weight in the filled states can be too high.", "The remaining notes are on the crystal's structure and ground state.", "r²SCAN can choose the wrong magnetic order, or give one to a crystal that really has none."], "values": {"filled_shells": {"Si 3p": {"electrons_per_atom": 4.1, "centre_eV": -1.54, "lower_mark_eV": -3.5, "upper_mark_eV": -0.5}, "As 4s": {"electrons_per_atom": 1.8, "centre_eV": -10.2, "lower_mark_eV": -10.3, "upper_mark_eV": -9.8}, "As 4p": {"electrons_per_atom": 4.9, "centre_eV": -2.19, "lower_mark_eV": -2.9, "upper_mark_eV": -1.4}}, "shares_within_0.3_eV_of_the_valence_band_top_percent": {"Sr 4d": 49, "Si 3p": 32, "As 4p": 6, "the rest": 13}, "shares_within_0.3_eV_of_the_conduction_band_bottom_percent": {"Sr 4d": 69, "Si 3p": 4, "As 4p": 2, "As 4s": 1, "the rest": 25}, "shares_of_the_highest_filled_state_percent": {"Sr 4d": 62, "As 4p": 13, "Si 3p": 7, "the rest": 18}, "shares_of_the_lowest_empty_state_percent": {"Sr 4d": 49, "Si 3p": 5, "As 4p": 3, "As 4s": 2, "the rest": 41}}, "structure": {"cell": {"a": 8.127, "c": 15.306}, "sites": [["Sr", "4c", 0, 0, 0], ["Sr", "16l", 0.1745, 0.6745, 0.1433], ["Si", "8h", 0.3908, 0.8908, 0], ["As", "4a", 0, 0, 0.25]], "relaxed_in": "r²SCAN", "starting_structure": "a calculated one from the Alexandria database"}, "ground_state": {"method": "r²SCAN", "program": "our DFT code", "energy_above_hull_meV_per_atom": 8, "magnetic_order": "antiferromagnetic"}, "notes_on_the_results": {"notes": ["The remaining notes are on the crystal's structure and ground state.", "Each spin is spread over several atoms or lies between them. The spin density's absolute value adds up to 0.92 μB per formula unit, and the moments within atomic spheres, without their signs, to 0.21. The state that counts as parallel spins has a net moment of 0.98 μB per formula unit."]}, "run_times": {"this_property": ["Our DFT code, r²SCAN single point with density of states, 2 runs (32 atoms, 48 k-points, 196-point k-mesh for the density of states, spin-polarised): 4.4 to 5.5 min each on 16 vCPUs (Intel Xeon).", "Of these, the runs added for the analysis of the shells (methods run: r²SCAN) used 70 vCPU-minutes.", "A calculation may also rest on runs that weren't added for it."]}}